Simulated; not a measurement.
{"subject": "Diffusion of Al as an interstitial, or on a site beside an interstitial Si atom, at charge +1, along the Σ3 (111)[1-10] symmetric tilt boundary of Si (diamond)", "series": ["Interstitials diffusing along the Σ3 (111)[1-10] symmetric tilt boundary of Si (diamond), in which the moving element or its charge changes", "Diffusion of Al as an interstitial, or on a site beside an interstitial Si atom, at charge +1, along grain boundaries of Si (diamond), in which the boundary changes"], "method": "Plane-wave PAW r²SCAN, at a cutoff of 300 eV, with no spin–orbit coupling, zero-point energy, tunnelling or entropy. The periodic cell has 180 sites and one defect, 11.5 Å from its images. Its size is fixed, as are the atoms at its second boundary, 15.7 Å away. The perfect crystal's cell has 216 sites, and meshes that are about as dense. A learned potential proposed the defect's forms and the hops between them, some of several atoms at once, within about 4.5 Å of the boundary. An optimiser of ours then relaxed on r²SCAN's forces the forms that might be lowest, and the forms and saddles of the lowest routes, aiming at 0.03 eV/Å, on 4 k-points and with a Gaussian smearing of 0.01 eV. Those runs had no spin. Hops in which atoms pass from site to site in a ring round the cell were left out. Each relaxed hop was traced from end to end, in steps that move no atom by more than about 0.7 Å, so a short one may have no points but its ends and its top. No frequencies were calculated. Each energy is a single point on 4 k-points, with a search for lower electronic states, extrapolated from a smearing of 0.01 eV. In the hybrids that search is the program's lighter one. The other methods are such single points on r²SCAN's deciding structures, on 4 k-points, scaled to their own volume of Si: HSE06 (300 eV, lengths × 0.999), DD-PBE0 (300 eV, lengths × 1.0024) and PBEsol (300 eV, lengths × 0.9978). Lengths, charges and moments are r²SCAN's. DD-PBE0 is a dielectric-dependent hybrid, whose share of exact exchange, 0.085, is one over r²SCAN's electronic permittivity of the host. The cell's charge is fixed, on a uniform background, with no correction for its images. Levels are means over the k-points, counted from the perfect crystal's valence edge. One with little share near the defect is the host's. The cell's charge bends the bands, and so shifts them by tenths of an eV or more. A route is a chain of hops that carries Al on without end, at least partly along the named direction, and its migration barrier is its highest point over that defect's lowest form. A guest and its vacancy or extra atom travel together, within about half the cell's width, so routes on which they part are left out. Each migration barrier counts from the lowest state in its own cell, so where the boundary binds the mover it can have a higher one than the crystal and still carry more.", "known_errors": "In random cases with a gap, a second search, twice as hard and on another potential, changed the easiest direction's value by 0.14 eV on average (10% of the mean value), and by over 0.1 eV in 2 of 12, and the other direction's by 0.05 eV on average (3% of the mean value), and by over 0.1 eV in 1 of 10. In tests, mostly of metals' grain boundaries, a new search in a cell of about twice the area changed the easiest direction's value by 0.15 eV on average (8% of the mean value), and by over 0.1 eV in 7 of 12, and the other direction's by 0.13 eV on average (6% of the mean value), and by over 0.1 eV in 3 of 11. One ordered boundary or interface at 0 K isn't a real one, which is more disordered and has many routes.", "lab_check": "Too few measurements could be compared to pass or fail our migration barriers in semiconductors. The mean error of r²SCAN was 1.39 eV for 5 activation energies of guests in polycrystalline Si, two of them of one guest (51% of their size, with 4 of ours too low). A dopant's measured one includes the cost of forming the defect that carries it, which a migration barrier doesn't. Counted instead from the dopant on its site, as we did only afterwards, As's two values are 30 and 33% too low.", "clean_boundary": {"method": "r²SCAN", "crystal": "diamond", "sigma": 3, "disorientation_deg": 60.0, "energy_J_m2": 0.018, "excess_volume_A": 0.02, "roomiest_hole_radius_A": 2.52, "roomiest_hole_radius_in_the_bulk_A": 2.36, "repeat_in_coincidence_cells": 1, "found_by": "A search of 1,403 trials on interatomic potentials, ranked by the learned PET-MAD, varied the grains' slide, the boundary's number of atoms and its repeat, at the crystal's composition. r²SCAN relaxed the lowest candidates, and this is the lowest of those that ended soundly, or the simplest that ties with it."}, "gap_of_the_perfect_crystal_eV": {"r²SCAN": 0.77, "HSE06": 1.13, "DD-PBE0": 0.99, "PBEsol": 0.47}, "doubts": ["Some of these results are doubtful; see the notes after them."], "in_the_perfect_crystal": [{"defect": "Al as an interstitial, or on a site beside an interstitial Si atom", "searched": {"PET-MAD": {"starts": 78, "forms": 3, "paths": 33}, "r²SCAN": {"forms": 3, "paths": 1, "further_tops_looked_at": 1}}, "forms": [{"form": "A", "Al": {"neighbours_A": {"Si": [2.48, 2.48, 2.48, 2.48, 2.76, 2.76, 2.76, 2.76, 2.77, 2.77]}, "next_atom_beyond_those_A": 4.53, "Voronoi_volume_A3": 15.8, "from_the_nearest_Si_site_A": 2.35, "Bader_charge_e": 1.63}, "levels": {"r²SCAN": {"highest_filled": {"eV": 0.26, "share_near_the_defect": 0.41}, "lowest_empty": {"eV": 0.91, "share_near_the_defect": 0.12}}, "HSE06": {"highest_filled": {"eV": 0.42, "share_near_the_defect": 0.43}, "lowest_empty": {"eV": 1.27, "share_near_the_defect": 0.12}}}, "over_the_lowest_form_eV": {"r²SCAN": 0.0}}, {"form": "B", "Al": {"neighbours_A": {"Si": [2.35, 2.37, 2.56, 2.56, 2.56]}, "next_atom_beyond_those_A": 3.67, "Voronoi_volume_A3": 21.0, "from_the_nearest_Si_site_A": 0.33, "Bader_charge_e": 1.9}, "Si_atom_farthest_off_a_site": {"neighbours_A": {"Al": [2.37], "Si": [2.58, 2.58, 2.58, 2.59, 2.59, 2.59, 2.96, 2.96, 2.96]}, "next_atom_beyond_those_A": 4.36, "Voronoi_volume_A3": 16.0, "from_the_nearest_Si_site_A": 2.03}, "Al_to_that_A": 2.37, "host_atoms_well_off_their_sites": 1, "levels": {"r²SCAN": {"highest_filled": {"eV": -0.17, "share_near_the_defect": 0.05}, "lowest_empty": {"eV": 0.88, "share_near_the_defect": 0.19}}}, "over_the_lowest_form_eV": {"r²SCAN": 0.49}}], "main_hops": [{"hop": 1, "between_forms": ["A", "B"], "atoms_that_move_A": [["Al", 2.27], ["Si", 2.0]], "Al_at_the_top": {"neighbours_A": {"Si": [2.4, 2.51, 2.62, 2.71, 2.71, 2.72, 2.72, 2.98, 2.98]}, "next_atom_beyond_those_A": 3.27, "Voronoi_volume_A3": 17.6, "moment_muB": 0.15}, "levels": {"r²SCAN": {"highest_filled": {"eV": 0.17, "share_near_the_defect": 0.51}, "lowest_empty": {"eV": 0.54, "share_near_the_defect": 0.55}}, "HSE06": {"highest_filled": {"eV": 0.34, "share_near_the_defect": 0.54}, "lowest_empty": {"eV": 0.84, "share_near_the_defect": 0.57}}}, "top_over_its_two_ends_eV": {"r²SCAN": [1.21, 0.71]}, "top_over_the_lowest_form_eV": {"r²SCAN": 1.21}}], "lowest_route_in_any_direction": {"hops_in_a_repeat": 2, "repeat_A": 3.85, "highest_hop": 1, "migration_barrier_eV": {"r²SCAN": 1.21, "HSE06": 1.22, "DD-PBE0": 1.2, "PBEsol": 1.17}}}], "at_the_boundary": [{"defect": "Al as an interstitial, or on a site beside an interstitial Si atom", "searched": {"PET-MAD": {"starts": 108, "forms": 13, "paths": 166}, "r²SCAN": {"forms": 13, "paths": 3, "further_tops_looked_at": 5}}, "forms": [{"form": "A", "Al": {"height_A": 0.0, "neighbours_A": {"Si": [2.59, 2.59, 2.59, 2.59, 2.59, 2.59, 2.99, 2.99, 2.99, 2.99, 2.99, 2.99]}, "next_atom_beyond_those_A": 4.61, "Voronoi_volume_A3": 16.1, "from_the_nearest_Si_site_A": 2.52, "Bader_charge_e": 1.41}, "levels": {"r²SCAN": {"highest_filled": {"eV": -0.08, "share_near_the_defect": 0.24}, "lowest_empty": {"eV": 0.88, "share_near_the_defect": 0.26}}, "HSE06": {"highest_filled": {"eV": -0.03, "share_near_the_defect": 0.33}, "lowest_empty": {"eV": 1.23, "share_near_the_defect": 0.26}}}, "over_the_lowest_form_eV": {"r²SCAN": 0.0}}, {"form": "B", "Al": {"height_A": 1.29, "neighbours_A": {"Si": [2.34, 2.36, 2.54, 2.54, 2.59]}, "next_atom_beyond_those_A": 3.63, "Voronoi_volume_A3": 21.0, "from_the_nearest_Si_site_A": 0.34, "Bader_charge_e": 1.89}, "Si_atom_farthest_off_a_site": {"height_A": 0.44, "neighbours_A": {"Al": [2.36], "Si": [2.51, 2.59, 2.6, 2.6, 2.6]}, "next_atom_beyond_those_A": 2.93, "Voronoi_volume_A3": 16.3, "from_the_nearest_Si_site_A": 2.02}, "Al_to_that_A": 2.36, "host_atoms_well_off_their_sites": 1, "levels": {"r²SCAN": {"highest_filled": {"eV": -0.19, "share_near_the_defect": 0.01}, "lowest_empty": {"eV": 0.8, "share_near_the_defect": 0.34}}}, "over_the_lowest_form_eV": {"r²SCAN": 0.85}}], "main_hops": [{"hop": 1, "between_forms": ["A", "B"], "atoms_that_move_A": [["Al", 2.45], ["Si", 2.0]], "Al_at_the_top": {"height_A": 0.64, "neighbours_A": {"Si": [2.41, 2.52, 2.6, 2.65, 2.71, 2.73]}, "next_atom_beyond_those_A": 3.01, "Voronoi_volume_A3": 18.0, "Bader_charge_e": 1.65, "moment_muB": 0.11}, "levels": {"r²SCAN": {"highest_filled": {"eV": -0.08, "share_near_the_defect": 0.4}, "lowest_empty": {"eV": 0.21, "share_near_the_defect": 0.53}, "cell_moment_muB": 0.01}, "HSE06": {"highest_filled": {"eV": -0.0, "share_near_the_defect": 0.5}, "lowest_empty": {"eV": 0.42, "share_near_the_defect": 0.62}}}, "top_over_its_two_ends_eV": {"r²SCAN": [1.59, 0.74]}, "top_over_the_lowest_form_eV": {"r²SCAN": 1.59}}], "lowest_route_along_[1-10]": {"hops_in_a_repeat": 2, "repeat_A": {"[1-10]": 3.85, "[11-2]": 0.0}, "highest_hop": 1, "migration_barrier_eV": {"r²SCAN": 1.59, "HSE06": 1.7, "DD-PBE0": 1.59, "PBEsol": 1.41}}, "lowest_route_along_[11-2]": {"hops_in_a_repeat": 2, "repeat_A": {"[1-10]": 1.92, "[11-2]": 3.34}, "highest_hop": 1, "migration_barrier_eV": {"r²SCAN": 1.59, "HSE06": 1.7, "DD-PBE0": 1.59, "PBEsol": 1.41}}}], "result": {"in the perfect crystal": {"migration_barrier_eV": {"r²SCAN": 1.21, "HSE06": 1.22, "DD-PBE0": 1.2, "PBEsol": 1.17}}, "along [1-10]": {"migration_barrier_eV": {"r²SCAN": 1.59, "HSE06": 1.7, "DD-PBE0": 1.59, "PBEsol": 1.41}}, "along [11-2]": {"migration_barrier_eV": {"r²SCAN": 1.59, "HSE06": 1.7, "DD-PBE0": 1.59, "PBEsol": 1.41}}, "easiest_direction_less_the_perfect_crystal_eV": {"r²SCAN": 0.38, "HSE06": 0.49, "DD-PBE0": 0.38, "PBEsol": 0.24}, "agreement": "The methods agree on the sign. In r²SCAN, HSE06, DD-PBE0 and PBEsol the migration barrier is higher along the boundary. They span 0.25 eV, or 51% of the largest. A charged cell gives no segregation energy, so this doesn't say whether the boundary carries more or less than the crystal. A barrier can be higher only because the defect is bound.", "log10_rates": {"about": "The common logarithm of (kT/h) exp(−E/kT), per second, with that migration barrier as E. The prefactor is assumed, and entropies and correlation are left out, so it may be off by a few powers of ten. It's for a defect that is already there.", "at_400_C": {"easiest direction": {"r²SCAN": 1.2, "HSE06": 0.4, "DD-PBE0": 1.2, "PBEsol": 2.6, "spread": 2.2}, "perfect crystal": {"r²SCAN": 4.1, "HSE06": 4.0, "DD-PBE0": 4.2, "PBEsol": 4.4, "spread": 0.4}}, "at_1000_C": {"easiest direction": {"r²SCAN": 7.1, "HSE06": 6.7, "DD-PBE0": 7.1, "PBEsol": 7.8, "spread": 1.1}, "perfect crystal": {"r²SCAN": 8.6, "HSE06": 8.6, "DD-PBE0": 8.7, "PBEsol": 8.8, "spread": 0.2}}}}, "structures": {"of": "Al as an interstitial, or on a site beside an interstitial Si atom, at the boundary, relaxed in r²SCAN", "cell_A": [[11.549, 0.0, 0.0], [5.7745, 10.0017, 0.0], [0.0, 0.0, 31.4711]], "boundary_at_z_A": 15.74, "symbols": "Si Si Si Si Si Si Si Si Si Si Si Si Si Si Si Si Si Si Si Si Si Si Si Si Si Si Si Si Si Si Si Si Si Si Si Si Si Si Si Si Si Si Si Si Si Si Si Si Si Si Si Si Si Si Si Si Si Si Si Si Si Si Si Si Si Si Si Si Si Si Si Si Si Si Si Si Si Si Si Si Si Si Si Si Si Si Si Si Si Si Si Si Si Si Si Si Si Si Si Si Si Si Si Si Si Si Si Si Si Si Si Si Si Si Si Si Si Si Si Si Si Si Si Si Si Si Si Si Si Si Si Si Si Si Si Si Si Si Si Si Si Si Si Si Si Si Si Si Si Si Si Si Si Si Si Si Si Si Si Si Si Si Si Si Si Si Si Si Si Si Si Si Si Si Si Si Si Si Si Si Al", "lowest_form_A": [[3.85, 1.11, 1.19], [1.92, 0.0, 1.98], [1.92, 0.0, 29.49], [3.85, 1.11, 30.28], [5.77, 4.44, 1.19], [3.85, 3.33, 1.98], [3.85, 3.33, 29.49], [5.77, 4.44, 30.28], [7.7, 7.78, 1.19], [5.77, 6.67, 1.98], [5.77, 6.67, 29.49], [7.7, 7.78, 30.28], [7.7, 1.11, 1.19], [5.77, 0.0, 1.98], [5.77, 0.0, 29.49], [7.7, 1.11, 30.28], [9.62, 4.44, 1.19], [7.7, 3.33, 1.98], [7.7, 3.33, 29.49], [9.62, 4.44, 30.28], [11.55, 7.78, 1.19], [9.62, 6.67, 1.98], [9.62, 6.67, 29.49], [11.55, 7.78, 30.28], [11.55, 1.11, 1.19], [9.62, 0.0, 1.98], [9.62, 0.0, 29.49], [11.55, 1.11, 30.28], [13.47, 4.44, 1.19], [11.55, 3.33, 1.98], [11.55, 3.33, 29.49], [13.47, 4.44, 30.28], [15.4, 7.78, 1.19], [13.47, 6.67, 1.98], [13.47, 6.67, 29.49], [15.4, 7.78, 30.28], [1.92, -0.0, 4.33], [1.92, 2.22, 5.11], [1.92, 2.22, 7.47], [3.85, 1.11, 8.25], [3.85, 1.11, 10.61], [1.92, -0.0, 11.4], [1.92, 0.0, 13.75], [1.92, 2.22, 14.55], [1.92, 2.22, 16.92], [1.92, 0.0, 17.72], [1.92, -0.0, 20.08], [3.85, 1.11, 20.86], [3.85, 1.11, 23.22], [1.92, 2.22, 24.0], [1.92, 2.22, 26.36], [1.92, -0.0, 27.14], [3.85, 3.33, 4.33], [3.85, 5.56, 5.11], [3.85, 5.56, 7.47], [5.78, 4.44, 8.25], [5.77, 4.45, 10.61], [3.84, 3.34, 11.37], [3.8, 3.36, 13.72], [3.86, 5.56, 14.55], [3.86, 5.56, 16.92], [3.8, 3.36, 17.75], [3.84, 3.34, 20.1], [5.78, 4.45, 20.86], [5.78, 4.44, 23.22], [3.85, 5.56, 24.0], [3.85, 5.56, 26.36], [3.85, 3.33, 27.14], [5.78, 6.67, 4.33], [5.77, 8.89, 5.11], [5.77, 8.89, 7.47], [7.7, 7.78, 8.25], [7.7, 7.78, 10.61], [5.77, 6.67, 11.4], [5.77, 6.67, 13.75], [5.78, 8.88, 14.55], [5.79, 8.88, 16.92], [5.77, 6.67, 17.72], [5.78, 6.67, 20.08], [7.7, 7.78, 20.86], [7.7, 7.78, 23.22], [5.78, 8.89, 24.0], [5.77, 8.89, 26.36], [5.78, 6.67, 27.14], [5.77, 0.0, 4.33], [5.77, 2.22, 5.11], [5.77, 2.22, 7.47], [7.7, 1.11, 8.25], [7.7, 1.11, 10.61], [5.77, 0.0, 11.39], [5.76, -0.01, 13.75], [5.72, 2.25, 14.52], [5.72, 2.26, 16.94], [5.76, -0.01, 17.72], [5.78, 0.0, 20.08], [7.7, 1.11, 20.86], [7.7, 1.11, 23.22], [5.78, 2.22, 24.0], [5.78, 2.22, 26.36], [5.77, 0.0, 27.14], [7.7, 3.33, 4.33], [7.7, 5.56, 5.11], [7.7, 5.56, 7.47], [9.62, 4.44, 8.25], [9.62, 4.45, 10.61], [7.7, 3.33, 11.39], [7.7, 3.35, 13.76], [7.7, 5.57, 14.55], [7.7, 5.57, 16.92], [7.7, 3.35, 17.72], [7.7, 3.33, 20.08], [9.62, 4.45, 20.86], [9.62, 4.44, 23.22], [7.7, 5.56, 24.0], [7.7, 5.56, 26.36], [7.7, 3.33, 27.14], [9.62, 6.67, 4.33], [9.62, 8.89, 5.11], [9.62, 8.89, 7.47], [11.55, 7.78, 8.25], [11.54, 7.78, 10.61], [9.62, 6.67, 11.4], [9.62, 6.67, 13.75], [9.61, 8.88, 14.55], [9.61, 8.88, 16.92], [9.62, 6.67, 17.72], [9.62, 6.67, 20.08], [11.55, 7.78, 20.86], [11.55, 7.78, 23.22], [9.62, 8.89, 24.0], [9.62, 8.89, 26.36], [9.62, 6.67, 27.14], [9.62, 0.0, 4.33], [9.62, 2.22, 5.11], [9.62, 2.22, 7.47], [11.55, 1.11, 8.25], [11.55, 1.11, 10.61], [9.62, 0.0, 11.39], [9.64, -0.01, 13.76], [9.68, 2.26, 14.52], [9.68, 2.26, 16.95], [9.64, -0.01, 17.72], [9.62, 0.0, 20.08], [11.55, 1.11, 20.86], [11.55, 1.11, 23.22], [9.62, 2.22, 24.0], [9.62, 2.22, 26.36], [9.62, 0.0, 27.14], [11.55, 3.33, 4.33], [11.55, 5.56, 5.11], [11.54, 5.56, 7.47], [13.47, 4.44, 8.23], [13.47, 4.45, 10.58], [11.55, 3.34, 11.37], [11.6, 3.36, 13.72], [11.54, 5.56, 14.55], [11.54, 5.56, 16.92], [11.6, 3.36, 17.75], [11.56, 3.34, 20.1], [13.47, 4.44, 20.89], [13.47, 4.45, 23.24], [11.55, 5.56, 24.0], [11.55, 5.56, 26.36], [11.55, 3.33, 27.14], [13.47, 6.67, 4.33], [13.47, 8.89, 5.11], [13.47, 8.89, 7.47], [15.4, 7.78, 8.25], [15.4, 7.78, 10.61], [13.47, 6.66, 11.37], [13.47, 6.61, 13.72], [13.47, 8.82, 14.52], [13.47, 8.83, 16.94], [13.47, 6.61, 17.75], [13.47, 6.66, 20.1], [15.4, 7.78, 20.86], [15.4, 7.78, 23.22], [13.47, 8.89, 24.0], [13.47, 8.89, 26.36], [13.47, 6.67, 27.14], [7.7, 1.11, 15.73]], "top_of_the_easiest_route_A": [[3.85, 1.11, 1.19], [1.92, 0.0, 1.98], [1.92, 0.0, 29.49], [3.85, 1.11, 30.28], [5.77, 4.44, 1.19], [3.85, 3.33, 1.98], [3.85, 3.33, 29.49], [5.77, 4.44, 30.28], [7.7, 7.78, 1.19], [5.77, 6.67, 1.98], [5.77, 6.67, 29.49], [7.7, 7.78, 30.28], [7.7, 1.11, 1.19], [5.77, 0.0, 1.98], [5.77, 0.0, 29.49], [7.7, 1.11, 30.28], [9.62, 4.44, 1.19], [7.7, 3.33, 1.98], [7.7, 3.33, 29.49], [9.62, 4.44, 30.28], [11.55, 7.78, 1.19], [9.62, 6.67, 1.98], [9.62, 6.67, 29.49], [11.55, 7.78, 30.28], [11.55, 1.11, 1.19], [9.62, 0.0, 1.98], [9.62, 0.0, 29.49], [11.55, 1.11, 30.28], [13.47, 4.44, 1.19], [11.55, 3.33, 1.98], [11.55, 3.33, 29.49], [13.47, 4.44, 30.28], [15.4, 7.78, 1.19], [13.47, 6.67, 1.98], [13.47, 6.67, 29.49], [15.4, 7.78, 30.28], [1.92, -0.0, 4.33], [1.92, 2.22, 5.11], [1.92, 2.22, 7.46], [3.84, 1.1, 8.24], [3.83, 1.1, 10.6], [1.91, -0.01, 11.4], [1.93, 0.0, 13.76], [1.91, 2.22, 14.56], [1.98, 2.23, 16.92], [1.93, 0.0, 17.72], [1.93, 0.0, 20.07], [3.85, 1.12, 20.86], [3.86, 1.12, 23.22], [1.93, 2.23, 24.0], [1.93, 2.23, 26.36], [1.93, 0.0, 27.14], [3.85, 3.33, 4.33], [3.84, 5.55, 5.12], [3.84, 5.55, 7.48], [5.77, 4.44, 8.25], [5.76, 4.44, 10.61], [3.82, 3.34, 11.35], [3.78, 3.37, 13.7], [3.84, 5.57, 14.53], [3.86, 5.6, 16.9], [3.84, 3.43, 17.78], [3.87, 3.35, 20.11], [5.8, 4.46, 20.87], [5.79, 4.45, 23.23], [3.87, 5.57, 24.01], [3.86, 5.56, 26.36], [3.86, 3.34, 27.14], [5.77, 6.66, 4.33], [5.77, 8.89, 5.11], [5.77, 8.88, 7.47], [7.69, 7.77, 8.25], [7.69, 7.77, 10.61], [5.77, 6.66, 11.39], [5.77, 6.67, 13.74], [5.78, 8.89, 14.54], [5.78, 8.9, 16.91], [5.79, 6.68, 17.72], [5.78, 6.67, 20.07], [7.71, 7.78, 20.86], [7.71, 7.78, 23.22], [5.78, 8.9, 24.0], [5.78, 8.9, 26.36], [5.78, 6.67, 27.14], [5.77, -0.0, 4.33], [5.77, 2.22, 5.11], [5.77, 2.22, 7.47], [7.69, 1.1, 8.25], [7.69, 1.09, 10.6], [5.76, -0.04, 11.34], [5.75, -0.07, 13.68], [5.67, 2.16, 14.4], [4.74, 1.72, 16.54], [5.71, -0.12, 17.73], [5.78, 0.02, 20.08], [7.72, 1.12, 20.86], [7.71, 1.12, 23.22], [5.78, 2.23, 24.0], [5.78, 2.23, 26.36], [5.78, 0.0, 27.14], [7.7, 3.33, 4.33], [7.69, 5.55, 5.11], [7.69, 5.55, 7.47], [9.61, 4.43, 8.25], [9.6, 4.43, 10.61], [7.68, 3.31, 11.4], [7.67, 3.32, 13.77], [7.68, 5.55, 14.54], [7.69, 5.55, 16.9], [7.86, 3.4, 17.79], [7.73, 3.34, 20.12], [9.65, 4.46, 20.89], [9.64, 4.46, 23.24], [7.72, 5.57, 24.01], [7.71, 5.56, 26.36], [7.7, 3.34, 27.14], [9.62, 6.66, 4.33], [9.62, 8.89, 5.11], [9.62, 8.88, 7.46], [11.54, 7.76, 8.23], [11.53, 7.74, 10.58], [9.61, 6.65, 11.39], [9.61, 6.65, 13.74], [9.61, 8.87, 14.54], [9.58, 8.81, 16.9], [9.6, 6.62, 17.72], [9.63, 6.67, 20.08], [11.55, 7.79, 20.85], [11.56, 7.79, 23.21], [9.63, 8.9, 24.0], [9.63, 8.9, 26.36], [9.63, 6.67, 27.14], [9.62, -0.0, 4.33], [9.62, 2.22, 5.11], [9.62, 2.21, 7.47], [11.54, 1.1, 8.25], [11.54, 1.11, 10.61], [9.62, -0.0, 11.4], [9.63, -0.01, 13.76], [9.59, 2.2, 14.59], [9.79, 2.3, 16.98], [9.66, 0.05, 17.72], [9.64, 0.01, 20.08], [11.56, 1.12, 20.86], [11.56, 1.12, 23.22], [9.63, 2.23, 24.0], [9.63, 2.22, 26.36], [9.63, 0.0, 27.14], [11.54, 3.33, 4.33], [11.54, 5.55, 5.1], [11.53, 5.54, 7.45], [13.46, 4.44, 8.24], [13.44, 4.44, 10.6], [11.53, 3.32, 11.4], [11.53, 3.33, 13.76], [11.53, 5.55, 14.54], [11.56, 5.59, 16.92], [11.68, 3.4, 17.75], [11.57, 3.35, 20.1], [13.49, 4.47, 20.88], [13.49, 4.46, 23.23], [11.56, 5.57, 24.01], [11.56, 5.56, 26.36], [11.55, 3.34, 27.14], [13.47, 6.66, 4.33], [13.47, 8.89, 5.11], [13.46, 8.88, 7.47], [15.39, 7.77, 8.26], [15.39, 7.77, 10.61], [13.46, 6.66, 11.39], [13.46, 6.65, 13.74], [13.47, 8.89, 14.52], [13.5, 8.92, 16.89], [13.49, 6.68, 17.72], [13.48, 6.68, 20.08], [15.41, 7.79, 20.86], [15.41, 7.79, 23.22], [13.48, 8.89, 24.0], [13.48, 8.89, 26.36], [13.48, 6.67, 27.14], [7.25, 1.56, 16.37]]}, "notes_on_the_results": {"doubts": ["For Al as an interstitial, or on a site beside an interstitial Si atom, in the perfect crystal: the final single point at its highest point in any direction is magnetic, which lowers it by 0.11 eV in r²SCAN, and it wasn't relaxed in that state."]}, "run_times": ["search for forms and paths on the learned potential PET-MAD (181 atoms): 2,174 s on 16 vCPUs (AMD EPYC 9755).", "r²SCAN relaxations of forms, paths and saddles in the DFT code, 32 runs (181 atoms): 7 to 57 s each on one H100.", "search for forms and paths on the learned potential PET-MAD, 10 runs (181 to 217 atoms): 1 to 2,557 s each on 8 vCPUs (AMD EPYC, AMD EPYC 9755, Intel Xeon).", "r²SCAN single point, with a search for lower electronic states, in the DFT code, 8 runs (180 to 217 atoms): 214 to 1,681 s each on 8 vCPUs (AMD EPYC, AMD EPYC 9755, Intel Xeon).", "HSE06 stresses of the perfect crystal, for its lattice, in the DFT code (2 atoms): 7 s on 16 vCPUs (AMD EPYC).", "HSE06 single point, with a search for lower electronic states, in the DFT code, 4 runs (180 to 216 atoms): 21 to 27 s each on one H100.", "r²SCAN electronic permittivity of the perfect crystal (2 atoms): 3 s on 16 vCPUs (AMD EPYC).", "DD-PBE0 stresses of the perfect crystal, for its lattice, in the DFT code (2 atoms): 12 s on 16 vCPUs (AMD EPYC).", "DD-PBE0 single point, with a search for lower electronic states, in the DFT code, 4 runs (180 to 217 atoms): 21 to 33 s each on one H100.", "PBEsol stresses of the perfect crystal, for its lattice, in the DFT code (2 atoms): 3 s on 16 vCPUs (AMD EPYC).", "PBEsol single point, with a search for lower electronic states, in the DFT code, 6 runs (180 to 217 atoms): 182 to 713 s each on 8 vCPUs (AMD EPYC, AMD EPYC 9755, Intel Xeon).", "r²SCAN band edges of the perfect crystal (2 atoms): 3 s on 16 vCPUs (AMD EPYC).", "HSE06 band edges of the perfect crystal (2 atoms): 5 s on 16 vCPUs (AMD EPYC).", "DD-PBE0 band edges of the perfect crystal (2 atoms): 5 s on 16 vCPUs (AMD EPYC).", "PBEsol band edges of the perfect crystal (2 atoms): 3 s on 16 vCPUs (AMD EPYC).", "r²SCAN relaxations of forms, paths and saddles in the DFT code, 15 runs (217 atoms): 162 to 1,382 s each on 8 vCPUs (AMD EPYC, Intel Xeon).", "HSE06 single point, with a search for lower electronic states, in the DFT code, 2 runs (217 atoms): 24 to 36 s each on one H200.", "DD-PBE0 single point, with a search for lower electronic states, in the DFT code, 2 runs (216 to 217 atoms): 28 to 45 s each on one H200."]}